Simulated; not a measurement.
{"formula": "CrRh5Pd2", "space_group": "I4/mmm", "property": "electric field gradients and quadrupole couplings", "method": {"name": "r²SCAN", "program": "our DFT code", "known_error": "In our tests on 74 crystals, none a known magnet or with a U, 83 quadrupole couplings lay typically 10% from the measured ones, but small ones can be far off, and in four salts with nearly degenerate d orbitals Fe's Mössbauer splittings were mostly 1.6 to 3 times too large."}, "notes": ["The gradients are for atoms at rest. Vzz is the tensor's principal value of largest size. A coupling is the size of eQVzz/h, for the isotope's tabulated quadrupole moment Q (Stone, IAEA, INDC(NDS)-0833, 2021). A site's number counts its element's sites in the structure's order.", "The gradient at Pd is what is left of large parts that cancel. In our repeats of gradients over 0.3 × 10²¹ V/m² that passed our other checks, our DFT code's and VASP's sizes differed by over a quarter at 3 of 36 sites of Pd and 12 of 55 of Pt.", "The gradients are those of the magnetic state, whose order, uneven filling of the orbitals or slight distortion can give a site a gradient or an asymmetry that the structure's symmetry forbids. Where it makes a site's atoms differ, the largest is given. An NQR line leaves out the hyperfine field of that order, which would split it.", "The remaining notes are on the crystal's structure and ground state.", "r²SCAN puts the magnetic metals Cr, Fe and Co too low in energy beside many of their compounds, so one that has been made can seem unstable, most of all where that element is among its competing phases.", "r²SCAN can give a metal moments that are too large, or that the real one lacks, and can choose the wrong order."], "caution": "Some of these results are doubtful; see the notes after them.", "values": {"sites": {"Cr": {"Vzz_1e21_V_per_m2": -1.18, "asymmetry": 0.0, "Vzz_axis": "along c", "isotope": "53Cr", "quadrupole_coupling_size_MHz": 4.28, "highest_NQR_line_MHz": 2.14}, "Rh1": {"Vzz_1e21_V_per_m2": -2.59, "asymmetry": 0.0}, "Rh2": {"Vzz_1e21_V_per_m2": -0.56, "asymmetry": 0.23}, "Pd": {"Vzz_1e21_V_per_m2": 1.29, "asymmetry": 0.0, "isotope": "105Pd", "quadrupole_coupling_size_MHz": 20.6, "highest_NQR_line_MHz": 6.18}}}, "structure": {"cell": {"a": 3.804, "c": 15.379}, "sites": [["Cr", "2a", 0, 0, 0], ["Rh", "2b", 0, 0, 0.5], ["Rh", "8g", 0, 0.5, 0.1194], ["Pd", "4e", 0, 0, 0.251]], "relaxed_in": "r²SCAN", "starting_structure": "a calculated one from the Alexandria database"}, "ground_state": {"method": "r²SCAN", "program": "our DFT code", "energy_above_hull_meV_per_atom": 28, "magnetic_order": "ferrimagnetic"}, "notes_on_the_results": {"notes": ["By Löwdin's projections, Cr's d orbitals hold 4.89 electrons, and dxy + dx²−y² − (dxz + dyz)/2 − dz² is −0.04, with z along the axis of Vzz. These counts move charge from anions to cations, so they compare only between sites with like neighbours, and to about 0.03 electron. A positive imbalance makes Vzz more positive, but uneven p orbitals, which aren't counted, often outweigh it.", "At Rh1, Rh2 and Pd, a coarser mesh of k-points may change the gradient by up to a quarter, or by 0.04 × 10²¹ V/m² where it is small."]}, "run_times": {"this_property": ["Our DFT code, r²SCAN single point with electric field gradients, 2 runs (8 atoms, spin-polarised): 33 s (1,728 k-points) and 76 s (3,888 k-points) on 16 vCPUs (AMD EPYC).", "Our DFT code, r²SCAN single point (8 atoms, 800 k-points, spin-polarised): 83 s on 4 vCPUs (AMD EPYC).", "Together these used 35 vCPU-minutes."]}}